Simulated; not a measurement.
{"formula": "MoSi", "space_group": "P4/nmm", "property": "optical response and colour of a metal", "method": {"name": "r²SCAN", "program": "dft", "known_error": "In our tests on 21 metals, its reflectance near 633 nm missed the measured one by 4 percentage points in the median, but by 19 to 28 in copper, TiN and AuAl₂, and in an earlier test by 38 in VN."}, "notes": ["The spectrum is that of independent particles, without local fields or spin–orbit coupling. The free electrons' damping isn't calculated, but taken as 0.1 eV. The transitions between bands are smeared by 0.1 eV, and their lifetimes, which would smooth peaks and dips, are left out.", "A reflectance is a flat surface's at normal incidence, and the colour is that of its mirror reflection in daylight. They and ε are means over polarisations. The film is free-standing and has that mean ε, and the sunlight is AM1.5G. The sphere is far smaller than the wavelength, and a value for a range is a mean over photon energy.", "The lowest plasmon is taken as the first energy at which ε₁ rises through zero with an ε₂ under 2, or under 5 if that zero is sharp. The strongest peak of energy loss can lie far higher. Over 8 eV ε₁ often grazes zero, so the plasmon can be many eV wide, and another zero could have counted. Its energy hasn't been tested against measurement."], "values": {"unscreened_plasma_energy_of_free_electrons_eV": 3.84, "least_unscreened_plasma_energy_over_polarisations_eV": 3.48, "polarisation_of_plasmon_and_onset": "across c", "lowest_plasmon_eV": 22.69, "interband_onset_eV": null, "reflectance_percent": {"450 nm": 49, "550 nm": 53, "633 nm": 55, "650 nm": 55}, "permittivity_at_633_nm": {"ε1": 9.1, "ε2": 30}, "interband_ε2": {"0.5 eV": 46, "0.75 eV": 30, "1 eV": 22, "1.25 eV": 21, "1.5 eV": 27, "2 eV": 29, "3 eV": 15, "5 eV": 16}, "colour_CIELAB": {"L*": 78, "a*": 0, "b*": 4, "C*": 4}, "sunlight_absorbed_by_an_opaque_piece_percent": 46, "daylight_through_a_10_nm_film_percent": 18, "width_of_hyperbolic_range_eV": 0.0, "absorption_of_a_small_sphere_in_water_um2_per_um3": {"400 to 700 nm": 9.9, "700 to 1350 nm": 4.0}, "mean_interband_ε2_from_800_to_2500_nm": 27}, "structure": {"origin_choice": 2, "cell": {"a": 3.181, "c": 5.503}, "sites": [["Mo", "2c", 0.25, 0.25, 0.1478], ["Si", "2c", 0.25, 0.25, 0.6251]], "relaxed_in": "r²SCAN", "starting_structure": "a calculated one from the Alexandria database"}, "ground_state": {"method": "r²SCAN", "program": "dft", "energy_above_hull_meV_per_atom": 57, "magnetic_order": "none"}, "notes_on_the_results": {"notes": ["The free electrons' plasma energy is 3.84 eV (4.0 across c and 3.5 along c). The plasmon is given for light polarised across c, where the crystal conducts best. That polarisation's ε₁ first rises through zero at 0.91 eV, but with an ε₂ of 24 that is too damped to count as a plasmon. The lowest zero that is sharp, or has little loss, is the plasmon at 22.69 eV.", "Up to 8 eV, the mean ε₂ of the transitions between bands has local peaks of 30 at 1.9 eV and 24 at 4.6 eV. For light polarised across c, the ε₂ of the transitions between bands is already over 1 at 0.3 eV, the lowest energy that is looked at, so no onset is given. A clear window, in which it stays under 1 just above the plasmon, is looked for only where the plasmon lies under 5 eV.", "At 633 nm, by axis, ε is 8.5 + 37i across c and 10 + 17i along c. Depending on the polarisation, it reflects 60% across c and 45% along c, a contrast of 15 points.", "The absorption of a small sphere of it in water has no strong, clear peak between 0.5 and 5 eV, but rises to 33 μm² per μm³ by 5 eV. The sphere's plasmon needs ε₁ near −3.5 and a small ε₂.", "From 2.28 eV to 2.89 eV, ε₁ is negative for one polarisation and positive for another, and that is the widest of several such stretches. But to count as hyperbolic it has to be larger in size than ε₂ in both, and no such range is 0.05 eV wide. Within that stretch it comes nearest at 2.60 eV, where ε is −2.1 + 21i across c and 15 + 12i along c."]}, "run_times": {"this_property": ["r²SCAN single point with independent-particle optics (4 atoms, 1,000 k-points, 28 empty bands): 2.3 min on 4 vCPUs (AMD EPYC)."]}}